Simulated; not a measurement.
{"formula": "C12H11IN2S", "space_group": "Cc", "property": "relaxed structure and formation energy", "method": {"name": "r²SCAN+rVV10", "program": "dft", "known_error": "On molecular and organic crystals with hydrogen in our tests, none with a Hubbard U, it put 14 formation energies 0.1 eV per atom below their measured enthalpies, and made volumes 5% too small, on average. Its competing phases and elements may have used any of our builds. Put on one zero, their energies agreed within 0.13 meV per atom in nine of ten, but about one magnetic run in fifty ended in another state."}, "notes": ["The values with spin–orbit coupling rest on a further run, with no atom moved. All the others leave it out.", "The hull is built from a list of measured and predicted phases of these elements, in the same method. Most of those were relaxed by a learned potential and then loosely by DFT, which in a few left the potential's cell as it was.", "The formation energy leaves out zero-point energy, which matters with so much hydrogen.", "The cohesive energy is relative to free atoms, and not to free molecules.", "An organic compound can lie far above the hull and still keep, since its bonds change only over high barriers.", "The groups are judged by their atoms' distances, and leave out bonds to metals.", "A label such as C1 counts that element's sites, in the structure's order.", "The formation energy is relative to graphite, H₂ molecules, N₂ molecules, orthorhombic S₈ and solid I₂.", "Our list of phases has no other structure of this formula, so none was compared.", "In a crystal of molecules, the gap in r²SCAN+rVV10 was typically 35 to 45% narrower than by G₀W₀ in our tests.", "With spin–orbit coupling a gap in r²SCAN+rVV10 is usually too narrow, so it needn't be nearer the real one than the gap without."], "values": {"formation_energy_eV_per_atom": 0.003, "energy_above_hull_meV_per_atom": 228, "cohesive_energy_eV_per_atom": 4.9, "band_gap_eV": 3.17, "gap_is_direct": true, "least_direct_gap_eV": 3.17, "density_g_per_cm3": 1.88, "volume_Å3_per_atom": 11.22, "magnetic_order": "none", "formation_energy_with_spin_orbit_eV_per_atom": 0.004, "band_gap_with_spin_orbit_eV": 2.98, "least_direct_gap_with_spin_orbit_eV": 2.98, "covalent_groups_of_non_metals_per_formula_unit": {"C12H11N2S": 1}, "dimensions_of_bonding": 0, "is_polar": true, "nearest_neighbours_Å": {"C–H": 1.08, "C–N": 1.33, "C–C": 1.35, "C–S": 1.71, "H–I": 2.85}, "neighbours": {"C1, C3, C6, C10 and C12": "1 H at 1.08 to 1.09 Å and 2 C at 1.39 to 1.40 Å (C–C–C 120°)", "C2 and C4": "1 H at 1.08 Å, 1 C at 1.35 to 1.37 Å and 1 N at 1.38 to 1.39 Å (C–C–N 107 to 111°)", "C5": "1 H at 1.08 Å, 1 C at 1.35 Å and 1 S at 1.74 Å (C–C–S 113°)", "C7": "2 C at 1.37 and 1.45 Å and 1 N at 1.39 Å", "C8": "2 N at 1.33 and 1.35 Å (109° apart) and 1 S at 1.71 Å", "C9": "3 C (2 at 1.40 and 1 at 1.45 Å)", "C11": "3 H (1 at 1.08 and 2 at 1.09 Å) and 1 N at 1.45 Å", "H1, H2, H3, H4, H5, H6, H7, H8, H9, H10 and H11": "1 C at 1.08 to 1.09 Å", "N1 and N2": "3 C at 1.33 to 1.45 Å", "S": "2 C at 1.71 and 1.74 Å (89° apart)", "I": "1 H at 2.85 Å"}, "lowest_mixture_of_other_formulas": [{"formula": "C", "share_of_atoms": 0.417}, {"formula": "NH4I", "space_group": "P4/nmm", "share_of_atoms": 0.222, "formation_energy_eV_per_atom": -0.499, "structure_is_from": "the Materials Project"}, {"formula": "(NH4)2S", "space_group": "Fm-3m", "share_of_atoms": 0.153, "formation_energy_eV_per_atom": -0.377, "structure_is_from": "OQMD"}, {"formula": "CH4", "space_group": "I-43m", "share_of_atoms": 0.139, "formation_energy_eV_per_atom": -0.258, "structure_is_from": "the Materials Project"}, {"formula": "(NH4)2S5", "space_group": "P2_1/c", "share_of_atoms": 0.069, "formation_energy_eV_per_atom": -0.3, "structure_is_from": "the Materials Project"}], "energy_above_that_mixture_meV_per_atom": 228}, "structure": {"cell": {"a": 6.217, "b": 29.583, "c": 7.286, "beta": 115.3}, "sites": [["C", "4a", 0, 0.0055, 0], ["C", "4a", -0.0012, 0.294, 0.1442], ["C", "4a", 0.0508, 0.4759, 0.9407], ["C", "4a", 0.0619, 0.3784, 0.0955], ["C", "4a", 0.0714, 0.2559, 0.0853], ["C", "4a", 0.0938, 0.4783, 0.4346], ["C", "4a", 0.1871, 0.3969, 0.9984], ["C", "4a", 0.2074, 0.3228, 0.9777], ["C", "4a", 0.233, 0.4444, 0.9788], ["C", "4a", 0.3179, 0.4635, 0.4618], ["C", "4a", 0.401, 0.3635, 0.7965], ["C", "4a", 0.4592, 0.4597, 0.0108], ["H", "4a", 0.0399, 0.2211, 0.1102], ["H", "4a", 0.0855, 0.1472, 0.3805], ["H", "4a", 0.1036, 0.0644, 0.5501], ["H", "4a", 0.1749, 0.0175, 0.0243], ["H", "4a", 0.3088, 0.3418, 0.6648], ["H", "4a", 0.3532, 0.4279, 0.4514], ["H", "4a", 0.3956, 0.2019, 0.7309], ["H", "4a", 0.3963, 0.3978, 0.7434], ["H", "4a", 0.3748, 0.0361, 0.4133], ["H", "4a", 0.4525, 0.046, 0.908], ["H", "4a", 0.4766, 0.1065, 0.6817], ["N", "4a", 0.0769, 0.3322, 0.0809], ["N", "4a", 0.2764, 0.3615, 0.9253], ["S", "4a", 0.2399, 0.2662, 0.9505], ["I", "4a", 0.234, 0.1435, 0.9569]], "relaxed_in": "r²SCAN+rVV10", "before_relaxation": {"source": "a measured one from the Crystallography Open Database", "space_group": "Cc", "cell": {"a": 6.255, "b": 30.059, "c": 7.425, "beta": 113.95}, "sites": [["C", "4a", 0, 0.0041, 0], ["C", "4a", 0.0099, 0.2939, 0.1309], ["C", "4a", 0.0585, 0.4737, 0.929], ["C", "4a", 0.0728, 0.3776, 0.0908], ["C", "4a", 0.0774, 0.2575, 0.0672], ["C", "4a", 0.0994, 0.4809, 0.4228], ["C", "4a", 0.1948, 0.3963, 0.9935], ["C", "4a", 0.2105, 0.324, 0.9624], ["C", "4a", 0.237, 0.4435, 0.9737], ["C", "4a", 0.3198, 0.4664, 0.4556], ["C", "4a", 0.4035, 0.3645, 0.786], ["C", "4a", 0.4677, 0.4588, 0.014], ["H", "4a", 0.0325, 0.227, 0.099], ["H", "4a", 0.0495, 0.147, 0.354], ["H", "4a", 0.1025, 0.065, 0.571], ["H", "4a", 0.1265, 0.013, 0.042], ["H", "4a", 0.3295, 0.35, 0.684], ["H", "4a", 0.3665, 0.439, 0.452], ["H", "4a", 0.4095, 0.2, 0.695], ["H", "4a", 0.4195, 0.4, 0.754], ["H", "4a", 0.4305, 0.036, 0.425], ["H", "4a", 0.4795, 0.04, 0.903], ["H", "4a", 0.4905, 0.109, 0.66], ["N", "4a", 0.0859, 0.3321, 0.0707], ["N", "4a", 0.2803, 0.3621, 0.9158], ["S", "4a", 0.2421, 0.2682, 0.9301], ["I", "4a", 0.2395, 0.1445, 0.944]]}}, "measured": ["The calculation began from the structure of COD 2004592 (Tafeenko et al., Acta Crystallographica C, 1996, doi:10.1107/S0108270195006561)."], "notes_on_the_results": {"notes": ["DFT reaches this structure both by itself and after a learned potential has taken the relaxation's first steps. No distortion of lower symmetry was looked for, except any that an order of spins or orbitals brings, so the crystal may be unstable against one.", "Its volume ends 5% smaller than in the measured structure from which it began. The calculation leaves out thermal and zero-point expansion.", "The strongest bonds, judged by their lengths, form separate C₁₂H₁₁N₂S groups and single I atoms, and the shortest contact between those is H–H at 2.21 Å. That joins two of one kind of part, and not parts of different kinds. Between atoms other than H it is C–C at 3.38 Å.", "No moments survive from a start with parallel spins.", "The band gap is direct, at Γ."]}, "run_times": {"relaxation_and_ground_state": ["The learned potential PET-MAD, first guess at the structure, which DFT may not use (54 atoms): 24 s on 4 vCPUs (Intel Xeon).", "r²SCAN+rVV10 single point, 3 runs (54 atoms, 15 k-points): from 9 s to 17 s (spin-polarised) on 16 vCPUs (AMD EPYC), summing to 41 s.", "r²SCAN+rVV10 relaxation, 3 runs (54 atoms): from 31 s (15 k-points, 12 steps) to 33 s (72 k-points, 2 steps) on 16 vCPUs, summing to 95 s.", "r²SCAN+rVV10 single point with band energies, 2 runs (54 atoms, 24 k-points): 25 s (bands at 23 k-points) and 61 s (bands at 62 k-points) on 16 vCPUs (Intel Xeon).", "r²SCAN+rVV10+SOC single point with band energies, 2 runs (54 atoms, 15 k-points): 33 s (bands at 9 k-points) and 36 s (with a search for the band edges over many further k-points) on 16 vCPUs (AMD EPYC).", "Together these used 79 vCPU-minutes."]}}